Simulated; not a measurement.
{"property": "core-level binding energies and their shifts (XPS)", "surface": "amorphous Al₂O₃ with 7.2 OH per nm²", "species": "SiH2Cl2 (dichlorosilane), adsorbed whole. Its Si is bonded to 1 O of the surface. It accepts 3 hydrogen bonds. Within the slab 1 O–H bond opened and 1 O–H bond formed.", "structure_from": "r²SCAN+rVV10 in our DFT code relaxed it, after a search with a learned potential. It's the lowest structure found in which the adsorbate stays whole, and its reactions, which may lead lower, weren't searched for. In that functional it lies at -1.12 eV from the clean slab and the free adsorbate.", "series": ["Core levels after adsorption of the chlorosilanes on amorphous Al₂O₃ with 7.2 OH per nm², changing the number of Cl", "Core levels after adsorption of the disubstituted silanes, SiH2X2, on amorphous Al₂O₃ with 7.2 OH per nm², changing the group X", "Core levels after adsorption of SiH2Cl2 on hydroxylated amorphous oxides, changing the oxide", "Core levels after adsorption of SiH2Cl2 on hydroxylated Al₂O₃, changing its form and face", "Core levels after adsorption of SiH2Cl2 on amorphous Al₂O₃, changing how the surface is ended"], "slab": "The slab was cut from a glass that the learned potential PET-MAD-S 1.6 quenched from the melt, and that r²SCAN+rVV10 relaxed to zero stress. Its lower part is held, and carries three split water molecules. That potential placed the water, and annealed the slab, and r²SCAN+rVV10 then chose among several forms. Here its cell has 36 Al, 61 O, 16 H, Si and 2 Cl in all, on 1.11 nm², which makes 0.90 of the added species per nm². This is one patch of 1.1 nm² of one glass, whose sites differ from each other and from other patches'. The clean face is metastable, as a rearranged form of a slab of 111 atoms lies about 1.0 eV lower in r²SCAN+rVV10.", "definition": "A binding energy is the energy that takes one electron out of that atom's core shell, with the other electrons relaxed and the nuclei held, as in the main line of an X-ray photoelectron spectrum (XPS). It counts from the clean face's vacuum level, with the substrate's own lines held where they are on the clean face, as spectra are aligned in practice. A measured spectrum counts from the sample's Fermi level, and so lies several eV lower, so it's the distances between the lines here, the substrate's included, that compare with one. A shift is this line less the other, so that a positive one is a higher binding energy. Its initial-state part is the change in the depth of the shell's Kohn–Sham level without a hole, and its final-state part is the rest, which is negative where the hole is better screened. Satellites, multiplets and vibrations are left out.", "method": "Plane-wave PAW DFT in VASP 6.6.1, in r²SCAN, HSE06 and PBEsol, all on that one structure, with a cutoff of 450 eV, real-space projectors, Gaussian smearing of 0.05 eV, the Γ point, and the Coulomb kernel cut off across the vacuum. The PAW files are Al_GW, O, H, Si_GW and Cl_GW. Each energy is the difference of two self-consistent total energies, with and without the hole (ΔSCF). The hole is spherical and has no spin, and the rest of the core is frozen. The runs have no spin. The electron leaves the slab. Our own classical correction turns the thin slab, with a hole in every cell, into a thick solid with one hole. It treats the hole as a charge in a layered dielectric (after Komsa and Pasquarello, Phys. Rev. Lett. 110, 095505, 2013), whose permittivity is the slab's own answer to a field in r²SCAN. With a hole the bands' fillings are held, with few or no empty bands, so VASP's warnings of too few bands and of their order are expected. The energy is minimised until a step gains under 3 meV, or for at most 16 steps (twice, if those still gain over 30), in PBEsol from the ground state's orbitals, and then in each other functional from the last one's. That aims at the state which grows out of the ground state, though where the hole pulls an empty level down, electrons can drift into it. Charges are Bader's, from critic2, and count the hole's own. They're only a rough guide to a shift, since a hole makes its atom's basin swell, and the border between two atoms of one element moves easily. So a species' gain of Bader electrons overstates what the hole draws from the slab, most of all where its atom is bonded to the surface. A bond here is a distance within about 0.4 Å of the sum of two covalent radii.", "scale": "The calculation gives only differences, so each functional is made to match one measured line of each element, which no shift depends on: Si 2p3/2 at 107.1 eV in SiH4 gas (our estimate from the 107.3 eV that Ozaki et al., 2016 give for Si 2p, which we take for the doublet's centre); Cl 2p3/2 at 207.39 eV in HCl gas (as given by Beach, 1985); O 1s at 539.9 eV in H2O gas (as given by Ozaki et al., 2016); Al 2p3/2 at 72.7 eV from the Fermi level in aluminium (as given by Preobrajenski et al., 2021), with HSE06 made to match r²SCAN on AlCl3 gas instead. ", "known_errors": "Our lab check was on OH, water and small molecules on oxides, half of them on TiO₂. r²SCAN missed 14 measured shifts between two lines of one element in one sample by 0.30 eV on average, or 11% of their mean size (HSE06 by 0.31 eV and PBEsol by 0.29 eV), and by 1.1 at most, and had the right sign in 14 of the 14 of 0.2 eV or more. It missed 4 distances between lines of unlike elements by 0.34 eV on average, or 0.16% (HSE06 by 0.26 eV and PBEsol by 0.53 eV), and by 0.5 at most. That met our own marks. It had no case like this one, with such a species on this sort of substrate, so these values' errors may be larger. The scale of Al is set in a metallic crystal, and carries over to other materials less well. On such scales r²SCAN's binding energies of gases were off from measurements by -0.1 to +0.1 eV for Sn, -1.2 to -0.3 eV for Ti, -1.1 to -0.3 eV for Cr, +0.3 to +0.4 eV for Fe and +0.2 to +0.9 eV for Co (at most 0.3%), and no other element was tested. A distance between such a line and another element's has that error too, and shifts between like compounds should be surer. On the molecules by which we chose the PAW files, r²SCAN's shifts differed on average from those of all-electron PySCF, whose whole core relaxes, by 0.18 eV for Si (7%; 6 molecules; 0.11 eV in the final-state part alone), 0.09 eV for Cl (3%; 7 molecules; 0.03 eV in the final-state part alone), 0.03 eV for O (2%; 8 molecules; 0.05 eV in the final-state part alone) and 0.15 eV for Al (6%; 6 molecules; 0.09 eV in the final-state part alone). In tests on a few insulators and semiconductors, a line moved by 0.03 eV on average and 0.16 at most with the holes twice as far apart, at the same coverage (21 holes, in PBEsol); by 0.03 eV on average and 0.10 at most with a thicker slab (9 holes, in PBEsol); by 0.01 eV on average and 0.08 at most with a finer k-mesh (15 holes, in PBEsol); by 0.03 eV on average and 0.13 at most with a cutoff of 600 eV and exact projectors (9 holes, in r²SCAN). Between our thin slabs of one compound, the distance of the substrate's own lines from each other varies by up to about 0.4 eV (0.7 in SrTiO₃). No shift of a surface species from a free molecule was checked against measurements, and such a one also has the error of the face's vacuum level. The lines are for this coverage, and include the field of the species in the other cells. In three PBEsol tests outside metals, a quarter of the coverage moved a line by 0.14 to 0.37 eV, or 14 to 27% of the species' change to the vacuum level. A line also depends on its structure: bonds 0.02 Å shorter moved one molecule's Hf 4f by 0.22 eV.", "substrate": {"about": "Its own lines are of a hole on one atom near the clean slab's middle, which is only 5 Å under its outermost atoms, moved by their initial-state shifts to the mean of that element's atoms there.", "binding_energy_eV": {"Al 2p3/2": {"r²SCAN": 79.2, "HSE06": 79.16, "PBEsol": 78.93}, "O 1s": {"r²SCAN": 536.03, "HSE06": 535.99, "PBEsol": 536.04}}, "standard_deviation_of_those_atoms'_levels_in_r²SCAN_eV": {"Al": 0.38, "O": 0.44}, "electronic_permittivity_in_the_slab's_middle_in_r²SCAN": 2.8, "change_of_the_vacuum_level_from_the_clean_face's_in_r²SCAN_eV": 0.45}, "lines": [{"line": "Si 2p3/2", "atom": "Si1", "which_is": "Si in SiH2Cl2, bonded to 2 H and 2 Cl, and to O of the surface", "atoms_like_it_with_itself": 1, "bond_lengths_ang": {"H": [1.47, 1.47], "Cl": [2.07, 2.31], "surface O": [1.87]}, "height_over_the_clean_face's_outermost_heavy_atom_ang": 0.2, "binding_energy_eV": {"r²SCAN": 107.38, "HSE06": 107.44, "PBEsol": 107.18}, "shifts": [{"from": "free SiH2Cl2's Si bonded to 2 H and 2 Cl", "eV": {"r²SCAN": -1.47, "HSE06": -1.45, "PBEsol": -1.56}, "initial-state_part_in_r²SCAN_eV": -0.37, "final-state_part_in_r²SCAN_eV": -1.1}], "in_r²SCAN": {"bader_charge_without_and_with_the_hole_e": [2.81, 2.11], "species'_gain_of_bader_electrons_with_the_hole": 0.23, "correction_for_the_hole's_images_already_included_eV": 3.01}}, {"line": "Cl 2p3/2", "atom": "Cl2", "which_is": "Cl in SiH2Cl2, bonded to Si", "atoms_like_it_with_itself": 1, "bond_lengths_ang": {"Si": [2.31]}, "hydrogen_bonds": ["accepted from O, 2.15 Å from the H", "accepted from O, 2.60 Å from the H"], "height_over_the_clean_face's_outermost_heavy_atom_ang": 0.3, "binding_energy_eV": {"r²SCAN": 203.55, "HSE06": 203.5, "PBEsol": 203.57}, "shifts": [{"from": "free SiH2Cl2's Cl bonded to Si", "eV": {"r²SCAN": -2.91, "HSE06": -2.93, "PBEsol": -2.89}, "initial-state_part_in_r²SCAN_eV": -1.59, "final-state_part_in_r²SCAN_eV": -1.32}], "in_r²SCAN": {"bader_charge_without_and_with_the_hole_e": [-0.76, 0.0], "species'_gain_of_bader_electrons_with_the_hole": 0.13, "correction_for_the_hole's_images_already_included_eV": 3.01}}, {"line": "Cl 2p3/2", "atom": "Cl3", "which_is": "Cl in SiH2Cl2, bonded to Si", "atoms_like_it_with_itself": 1, "bond_lengths_ang": {"Si": [2.07]}, "hydrogen_bonds": ["accepted from O, 2.58 Å from the H"], "height_over_the_clean_face's_outermost_heavy_atom_ang": 1.3, "binding_energy_eV": {"r²SCAN": 204.85, "HSE06": 204.83, "PBEsol": 204.8}, "shifts": [{"from": "free SiH2Cl2's Cl bonded to Si", "eV": {"r²SCAN": -1.6, "HSE06": -1.61, "PBEsol": -1.66}, "initial-state_part_in_r²SCAN_eV": -0.63, "final-state_part_in_r²SCAN_eV": -0.97}], "in_r²SCAN": {"bader_charge_without_and_with_the_hole_e": [-0.76, 0.02], "species'_gain_of_bader_electrons_with_the_hole": 0.11, "correction_for_the_hole's_images_already_included_eV": 3.12}}, {"line": "O 1s", "atom": "O4", "which_is": "surface O bonded to H and Al, and to Si of the species", "atoms_like_it_with_itself": 1, "bond_lengths_ang": {"H": [0.96], "Al": [1.84], "species Si": [1.87]}, "height_over_the_clean_face's_outermost_heavy_atom_ang": -0.2, "binding_energy_eV": {"r²SCAN": 538.39, "HSE06": 538.34, "PBEsol": 538.32}, "shifts": [{"from": "the substrate's own line", "eV": {"r²SCAN": 2.36, "HSE06": 2.35, "PBEsol": 2.28}, "initial-state_part_in_r²SCAN_eV": 1.58, "final-state_part_in_r²SCAN_eV": 0.78}], "in_r²SCAN": {"bader_charge_without_and_with_the_hole_e": [-1.46, -0.91], "correction_for_the_hole's_images_already_included_eV": 2.96}}, {"line": "O 1s", "atom": "O5", "which_is": "surface O bonded to H and 2 Al", "atoms_like_it_with_itself": 1, "bond_lengths_ang": {"H": [1.02], "Al": [1.8, 1.8]}, "hydrogen_bonds": ["donated to O, 1.61 Å from the H"], "height_over_the_clean_face's_outermost_heavy_atom_ang": -2.5, "binding_energy_eV": {"r²SCAN": 537.97, "HSE06": 537.95, "PBEsol": 537.87}, "shifts": [{"from": "the substrate's own line", "eV": {"r²SCAN": 1.94, "HSE06": 1.96, "PBEsol": 1.83}, "initial-state_part_in_r²SCAN_eV": 1.42, "final-state_part_in_r²SCAN_eV": 0.52}], "in_r²SCAN": {"bader_charge_without_and_with_the_hole_e": [-1.56, -0.92], "correction_for_the_hole's_images_already_included_eV": 2.67}}, {"line": "O 1s", "atom": "O6", "which_is": "surface O bonded to 3 Al", "atoms_like_it_with_itself": 1, "bond_lengths_ang": {"Al": [1.78, 1.79, 1.92]}, "hydrogen_bonds": ["accepted from O, 1.61 Å from the H"], "height_over_the_clean_face's_outermost_heavy_atom_ang": -2.9, "binding_energy_eV": {"r²SCAN": 536.06, "HSE06": 536.01, "PBEsol": 536.12}, "shifts": [{"from": "the substrate's own line", "eV": {"r²SCAN": 0.03, "HSE06": 0.02, "PBEsol": 0.08}, "initial-state_part_in_r²SCAN_eV": -0.05, "final-state_part_in_r²SCAN_eV": 0.08}], "in_r²SCAN": {"bader_charge_without_and_with_the_hole_e": [-1.63, -0.94], "correction_for_the_hole's_images_already_included_eV": 2.67}}], "agreement_of_the_functionals": {"shifts_whose_sign_they_agree_on": 5, "shifts_whose_sign_they_disagree_on": 0, "other_shifts_within_0.1_eV_of_zero_in_one_or_more": 1, "their_mean_span": "0.08 eV, or 5% of the shifts' mean size"}, "clean_face's_top_atoms'_binding_energies_in_r²SCAN_eV": ["O bonded to H and 2 Al, 1.3 Å deep: 537.32", "O bonded to H and 2 Al, 2.4 Å deep: 537.54", "O bonded to H and Al, 0.0 Å deep: 536.31", "O bonded to H and Al, 0.5 Å deep: 537.19", "O bonded to H and 3 Al, 2.9 Å deep: 537.35", "O bonded to 3 Al, 2.8 Å deep: 535.97", "O bonded to 3 Al, 2.8 Å deep: 536.76", "O bonded to 2 Al, 2.5 Å deep: 535.84"], "structure": {"about": "In Å, with z along the outward normal. The atoms with lines are numbered, and the rest of the species and the slab's nearest atoms follow.", "cell_ang": [[10.363, 0.0, 0.0], [-0.074, 10.699, 0.0], [0.0, 0.0, 23.0]], "atoms": ["Si1 0.00 0.00 0.00", "Cl2 2.19 -0.72 0.12", "Cl3 -0.78 -1.53 1.16", "O4 -1.64 0.84 -0.32", "O5 1.05 2.08 -2.66", "O6 -1.35 1.23 -3.10", "H 0.05 -0.34 -1.43", "H 0.43 1.19 0.75", "H -1.83 1.52 0.34", "H 0.11 1.71 -2.63", "Al -2.19 2.71 -3.63", "Al -1.13 -0.44 -3.74", "Al 1.99 0.90 -3.66", "Al 0.74 3.78 -3.15", "Al -2.72 0.84 -1.80", "H 2.23 -1.90 -1.68", "O -2.47 -0.84 -2.51", "O -3.24 2.52 -2.06", "H -2.78 -2.76 0.05", "H 1.85 -3.28 -0.17", "O -0.97 3.86 -2.90", "O 0.77 -0.19 -4.17", "O -2.15 -0.34 -5.25", "O 2.97 1.95 -4.65", "O -4.26 -0.06 -1.15", "O 0.96 4.00 -4.89", "O -1.81 2.91 -5.50", "O 1.99 4.92 -2.59", "O 3.55 0.27 -2.97", "O -0.55 -2.11 -3.92", "O -4.25 1.45 -4.24", "O 2.35 -2.29 -2.58"]}, "run_times": ["the ground state of a slab in VASP, in PBEsol and then r²SCAN and then HSE06, with its answer to a field (116 atoms): 856 s on 16 vCPUs (AMD EPYC).", "a core hole of a slab in VASP, in PBEsol and then r²SCAN and then HSE06, 6 runs (116 atoms): 296 to 545 s each on 16 vCPUs (AMD EPYC, Intel Xeon)."]}